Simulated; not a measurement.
{"formula": "YMg3Co", "space_group": "P2_1/m", "property": "relaxed structure and formation energy", "method": {"name": "r²SCAN", "program": "dft", "known_error": "On magnetic metals in our tests, it missed measured formation enthalpies by 0.08 eV per atom and volumes by 2% on average. Its competing phases and elements may have used any of our builds. Put on one zero, their energies agreed within 0.13 meV per atom in nine of ten, but about one magnetic run in fifty ended in another state."}, "notes": ["A learned potential took the relaxation's first steps, and DFT finished it. No distortion of lower symmetry was looked for, except any that an order of spins or orbitals brings, so the crystal may be unstable against one.", "The hull is built from a list of measured and predicted phases of these elements, in the same method. Most of those were relaxed by a learned potential and then loosely by DFT, which in a few left the potential's cell as it was.", "In our tests the cohesive energies of 22 transition metals missed by 0.4 eV per atom on average, and a compound carries its elements' errors in proportion.", "The states at the Fermi level are averaged over about 0.1 eV.", "A label such as Mg1 counts that element's sites, in the structure's order.", "The formation energy is relative to hcp Y (ferromagnetic in r²SCAN, unlike the real metal; the moments lower that metal by about 40 meV per Y atom), hcp Mg and ferromagnetic fcc Co (lower in r²SCAN than its usual form).", "Our list of phases has no other structure of this formula, so none was compared.", "r²SCAN puts the magnetic metals Cr, Fe and Co too low in energy beside many of their compounds, so one that has been made can seem unstable, most of all where that element is among its competing phases. In our tests, the formation energies of CoSb, Co₂P, Zr₂Co, HfCo₂, FeGe, FeSi and Cr₃Si lay about 0.1 to 0.2 eV per atom above measured ones, but those of Pt's alloys with Cr or Fe (CrPt₃, FePt, FePt₃ and Fe₃Pt) lay about as far below.", "r²SCAN can give a metal moments that are too large, or that the real one lacks, and can choose the wrong order."], "values": {"formation_energy_eV_per_atom": 0.02, "energy_above_hull_meV_per_atom": 111, "cohesive_energy_eV_per_atom": 2.78, "band_gap_eV": 0.0, "states_at_fermi_level_per_eV_per_atom": 0.56, "unenhanced_sommerfeld_coefficient_mJ_per_K2_per_mol_of_atoms": 1.32, "density_g_per_cm3": 3.42, "volume_Å3_per_atom": 21.42, "magnetic_order": "antiferromagnetic", "kind_of_order_is_decided_in_this_method": true, "net_moment_μB_per_formula_unit": 0.0, "dimensions_of_bonding": 3, "is_polar": false, "nearest_neighbours_Å": {"Mg–Co": 2.71, "Y–Co": 2.73}, "neighbours": {"Y": "4 Co (1 at 2.73, 1 at 2.80 and 2 at 3.13 Å), 6 Mg (2 at 3.22, 2 at 3.26 and 2 at 3.38 Å) and 2 Y at 3.52 Å", "Mg1": "1 Co at 2.71 Å and 8 Mg at 3.05 to 3.39 Å", "Mg2": "2 Co at 2.71 and 2.72 Å, 6 Mg at 2.89 to 3.39 Å and 3 Y (1 at 3.22, 1 at 3.26 and 1 at 3.38 Å)", "Co": "5 Mg (3 at 2.71 and 2 at 2.72 Å) and 4 Y (1 at 2.73, 1 at 2.80 and 2 at 3.13 Å)"}, "shortest_distances_of_other_pairs_Å": {"Co–Co": 3.37}, "lowest_mixture_of_other_formulas": [{"formula": "Y6Mg23Co", "space_group": "Fm-3m", "share_of_atoms": 0.667, "formation_energy_eV_per_atom": -0.085, "structure_is_by_analogy": true}, {"formula": "Y3Co8", "space_group": "Im-3m", "share_of_atoms": 0.244, "formation_energy_eV_per_atom": -0.14, "structure_is_by_analogy": true}, {"formula": "Mg", "share_of_atoms": 0.089}], "energy_above_that_mixture_meV_per_atom": 111}, "structure": {"cell": {"a": 5.232, "b": 5.844, "c": 7.256, "beta": 105.1}, "sites": [["Y", "2e", 0.1126, 0.25, 0.4104], ["Mg", "2e", 1.0051, 0.25, 0.8931], ["Mg", "4f", 0.4778, 0.5028, 0.7889], ["Co", "2e", 0.6663, 0.25, 0.5399]], "relaxed_in": "r²SCAN", "before_relaxation": {"source": "a calculated one from the Alexandria database", "space_group": "P2_1/m", "cell": {"a": 5.227, "b": 5.834, "c": 7.206, "beta": 104.13}, "sites": [["Y", "2e", 0.1124, 0.25, 0.411], ["Mg", "2e", 1, 0.25, 0.8901], ["Mg", "4f", 0.4763, 0.5036, 0.7862], ["Co", "2e", 0.6627, 0.25, 0.5336]]}}, "run_times": {"relaxation_and_ground_state": ["The learned potential PET-OMat, first guess at the structure, which DFT may not use (10 atoms): 10 s on 4 vCPUs (AMD EPYC).", "r²SCAN single point, 2 runs (10 atoms): 16 s (224 k-points, light settings) and 20 s (48 k-points, spin-polarised) on 4 vCPUs (AMD EPYC).", "r²SCAN single point, 18 runs (spin-polarised): from 11 s (10 atoms, 240 k-points, light settings) to 43 s (20 atoms, 120 k-points, light settings) on 16 vCPUs (AMD EPYC), summing to 6.5 min.", "r²SCAN relaxation, 2 runs (spin-polarised): 23 s (10 atoms, 200 k-points, 5 steps) and 34 s (20 atoms, 96 k-points, 6 steps) on 16 vCPUs (AMD EPYC).", "r²SCAN single point with band energies (20 atoms, 240 k-points, bands at 180 k-points, spin-polarised): 64 s on 16 vCPUs (AMD EPYC).", "Together these used 2.3 vCPU-hours."]}}